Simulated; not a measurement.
{"formula": "BaCaMgSbP", "space_group": "Cmc2_1", "property": "Seebeck coefficient against doping and temperature", "of": {"carriers": "holes"}, "method": {"name": "Boltzmann equation at a constant relaxation time, on r²SCAN's bands with spin–orbit coupling and without rVV10", "program": "The DFT code and BoltzTraP2 26.3.1", "known_error": "In our tests on 18 doped crystals with gaps under 1 eV in r²SCAN, it missed 76 measured coefficients by 24 μV/K in the median, and nine in ten by under 100. Our checks add no k-points between the lines that a note describes, so a value can occasionally be off by several times what they show, above all where many bands cross near an edge, as in a supercell."}, "notes": ["Each mass is that of one parabolic band with as many holes and the same conductivity or Seebeck coefficient. Those are of the holes alone, and count the undoped crystal's own among them.", "The values without an axis are for grains of all orientations side by side.", "While one sign of carrier conducts, the coefficient depends on how the relaxation time changes with energy, and not on its length. The second set of values has scattering in proportion to the density of states, which in doped crystals missed measurements by more, nearly always falling short, and sometimes had the wrong sign.", "The highest power factor is sought among the dopings of 10¹⁷ to 10²¹ per cm³ that give the coefficient the carriers' own sign, and leave the Fermi level within 0.5 eV of the gap.", "Doping only moves the Fermi level in the static crystal's bands, which is crude at 10²¹ per cm³. Phonon drag and polarons are left out, and whether the crystal can be so doped or so heated isn't calculated.", "The remaining notes are on the crystal's structure and ground state.", "Without spin–orbit coupling, a narrow gap in r²SCAN+rVV10 of a compound of Sb, Te, Hg or Tl can be too wide as well as too narrow."], "caution": "Some of these results are doubtful; see the notes after them.", "structure": {"cell": {"a": 4.514, "b": 17.364, "c": 7.668}, "sites": [["Ba", "4a", 0, 0.2166, 0], ["Ca", "4a", 0, 0.0333, 0.3654], ["Mg", "4a", 0, 0.4073, 0.1951], ["Sb", "4a", 0, 0.4344, 0.5741], ["P", "4a", 0, 0.1574, 0.6087]], "relaxed_in": "r²SCAN+rVV10", "starting_structure": "a calculated one from the Open Quantum Materials Database"}, "values": {"net_doping_per_cm3": [1e+18, 1e+19, 1e+20, 1e+21], "seebeck_coefficient_microvolt_per_K": {"300 K": [500, 306, 131, 38], "600 K": [593, 395, 206, 74], "900 K": [560, 452, 260, 106]}, "seebeck_coefficient_with_scattering_by_density_of_states_microvolt_per_K": {"300 K": [423, 232, 90, 2], "600 K": [529, 333, 150, 14], "900 K": [361, 384, 195, 37]}, "seebeck_coefficient_by_axis_microvolt_per_K": {"a": {"300 K": [500, 305, 132, 40], "600 K": [594, 397, 207, 79], "900 K": [546, 456, 264, 113]}, "b": {"300 K": [470, 278, 124, 38], "600 K": [591, 395, 213, 76], "900 K": [556, 461, 272, 115]}, "c": {"300 K": [511, 316, 132, 34], "600 K": [591, 394, 201, 60], "900 K": [593, 443, 249, 86]}}, "conductivity_over_relaxation_time_1e18_per_ohm_m_s": {"300 K": [0.044, 0.43, 4.0, 26], "600 K": [0.037, 0.37, 3.5, 25], "900 K": [0.035, 0.32, 3.0, 23]}, "conductivity_over_relaxation_time_by_axis_1e18_per_ohm_m_s": {"a": {"300 K": [0.079, 0.78, 7.2, 46], "600 K": [0.067, 0.67, 6.4, 45], "900 K": [0.064, 0.58, 5.6, 43]}, "b": {"300 K": [0.013, 0.12, 0.94, 7.8], "600 K": [0.0095, 0.094, 0.87, 7.1], "900 K": [0.0092, 0.082, 0.8, 6.6]}, "c": {"300 K": [0.04, 0.4, 3.9, 23], "600 K": [0.035, 0.35, 3.3, 21], "900 K": [0.031, 0.29, 2.8, 19]}}, "undoped_seebeck_coefficient_microvolt_per_K": {"600 K": -252, "900 K": -182}, "undoped_seebeck_coefficient_with_scattering_by_density_of_states_microvolt_per_K": {"600 K": -622, "900 K": -434}, "undoped_seebeck_coefficient_by_axis_microvolt_per_K": {"a": {"600 K": -342, "900 K": -248}, "b": {"600 K": -362, "900 K": -217}, "c": {"600 K": 100, "900 K": 56}}, "undoped_conductivity_over_relaxation_time_1e18_per_ohm_m_s": {"600 K": 0.00042, "900 K": 0.017}, "undoped_conductivity_over_relaxation_time_by_axis_1e18_per_ohm_m_s": {"a": {"600 K": 0.00087, "900 K": 0.036}, "b": {"600 K": 0.00013, "900 K": 0.005}, "c": {"600 K": 0.00026, "900 K": 0.011}}, "undoped_carriers_of_each_sign_per_cm3": {"600 K": 4000000000000000.0, "900 K": 1.9e+17}, "fermi_level_below_the_valence_band_top_eV": {"300 K": [-0.08, -0.02, 0.07, 0.28], "600 K": [-0.23, -0.11, 0.03, 0.26], "900 K": [-0.4, -0.22, -0.03, 0.24]}, "conductivity_mass_in_electron_masses": {"300 K": [0.64, 0.65, 0.7, 1.1], "600 K": [0.76, 0.76, 0.8, 1.1], "900 K": [0.89, 0.89, 0.93, 1.2]}, "seebeck_mass_in_electron_masses": {"300 K": [1.1, 1.1, 1.1, 1.3], "600 K": [1.1, 1.1, 1.1, 1.3], "900 K": [1.1, 1.1, 1.1, 1.3]}, "highest_power_factor_over_relaxation_time_1e10_W_per_m_K2_s": {"300 K": 7.0, "600 K": 16, "900 K": 27}, "doping_at_that_power_factor_per_cm3": {"300 K": 8e+19, "600 K": 2e+20, "900 K": 5e+20}, "seebeck_coefficient_at_that_power_factor_microvolt_per_K": {"300 K": 150, "600 K": 152, "900 K": 146}, "gap_of_these_bands_eV": 0.97}, "ground_state": {"method": "r²SCAN+rVV10", "program": "dft", "energy_above_hull_meV_per_atom": 21, "magnetic_order": "none"}, "notes_on_the_results": {"notes": ["The undoped crystal's own electrons and holes change the coefficient by 10 μV/K or more up to 10¹⁸ per cm³ at 900 K, and the second set's often at heavier doping and lower temperature too. Those values hang on the gap, and on giving electrons and holes the same relaxation time. r²SCAN usually makes a gap too narrow. HSE06 gives these bands a gap of 1.19 eV.", "The bands have a gap of 0.97 eV, against a gap of 1.05 eV without spin–orbit coupling.", "Within 0.3 eV of their top, the valence bands have maxima at Γ (one valley), at a point near k = (0.07, 1, 0) (2 valleys, in one spin–orbit branch, 0.04 eV lower), at Γ (one valley, 0.19 eV lower) and at the zone-boundary point k = (0, 0, 0.5) (one valley, in one spin–orbit branch, 0.24 eV lower). Here k is in the reciprocal axes of the conventional cell. Valleys with a barrier of under 15 meV between them count as one. Where the coupling parts the spins, a valley that is named for a point may lie beside it. Where two bands cross, the interpolation can make the crossing look like a valley.", "The sums count the calculated bands' states within 1.2 eV of the band edges, with BoltzTraP2's limit on the Fermi function's argument (fd._FD_XMAX) set to 60. For the second set, our script finds the mean squared velocity at each energy in bins of 0.005 meV, on up to eight randomly shifted k-meshes.", "BoltzTraP2 interpolated the bands from 347 k-points that symmetry leaves distinct, and misses further points near the edges by about 2 meV. The crystal's lattice planes lie up to 8.7 Å apart, so each k-point near a band edge was put on a line of 16 across the zone, at right angles to those planes. As a check, the sums were repeated with lines of half as many, and with a Fourier series that is smoother from one line to the next, each time with other random shifts. That changes the given tables of Seebeck coefficients and conductivities by 1% or less, with a coefficient's size taken as at least 86 μV/K and at most 500.", "The undoped values hang on the gap, and the coefficient above all on the assumption that electrons and holes have the same relaxation time. At 600 K they hold only for a perfect crystal, since a real one's defects can outnumber so few carriers. At 300 K so few carriers cross the gap that they aren't given."]}, "run_times": {"this_property": ["r²SCAN single point, 2 runs (10 atoms): 9 s (36 k-points) and 18 s (160 k-points) on 4 vCPUs (AMD EPYC).", "r²SCAN single point with band energies, 2 runs (10 atoms, 36 k-points): 15 s (bands at 17 k-points) and 26 s (bands at 62 k-points) on 4 vCPUs (AMD EPYC).", "r²SCAN+SOC single point with band energies, 3 runs (10 atoms, 36 k-points): from 13 s (bands at 37 k-points) to 85 s (bands at 95 k-points) on 16 vCPUs, summing to 2.0 min.", "r²SCAN+SOC single point with band energies (10 atoms, 36 k-points, bands at 168 k-points): 3.0 min on 16 vCPUs (Intel Xeon).", "BoltzTraP2, band interpolation and Boltzmann transport, 3 runs (10 atoms, 20 bands): from 15 s to 20 s (both of those: 347 irreducible k-points) on 4 vCPUs (AMD EPYC), summing to 52 s.", "BoltzTraP2, band interpolation and search for valleys (10 atoms, 20 bands, 185 irreducible k-points): 3 s on 4 vCPUs (Intel Xeon).", "Together these used 89 vCPU-minutes."]}}